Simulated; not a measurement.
{"formula": "C16H14N4NiO6S4", "space_group": "P-1", "property": "orbital make-up of the electronic states", "method": {"name": "r²SCAN+rVV10, with Löwdin's projections of the states", "program": "our DFT code", "known_error": "In our tests on 61 crystals, our DFT code and VASP agreed within 0.05 eV on a centre and 1 point on a share nine times in ten, but another choice of orbitals often changes a share by 10 to 60% of itself, and typically moves a centre by 0.1 eV, or by 0.3 for an early metal's d and 0.7 for a metal's p."}, "notes": ["Our DFT code projects the states on free atoms' orbitals, made orthogonal by Löwdin's method, and our own script averages over energy, so counts and shares are approximate.", "A shell's centre is the mean energy of the middle 80% of its filled states, over all its element's atoms, and its marks are the means around their 10% and 90% points. Its count includes its share of the bonds, so a formally empty shell has one too.", "Energies are from the valence-band top, and states are counted down to −12 eV. A shell may have gaps between its marks, so its centre is a mean and needn't be a level. Weight in a distant band can pull a mark far out, and the centre too.", "The shares of the highest filled and the lowest empty state are means over any states that are degenerate with them. Those within 0.3 eV can differ, since a flatter band nearby can outweigh that state.", "The rest of the states lies in shells that aren't named, such as most elements' outer s, or in no orbital, as between the atoms. Most metals' empty p shells aren't projected on, so their neighbours' counts and shares take in part of that weight."], "caution": "Some of these results are doubtful; see the notes after them.", "structure": {"cell": {"a": 5.427, "b": 7.885, "c": 11.814, "alpha": 107.16, "beta": 98.56, "gamma": 91.28}, "sites": [["Ni", "1a", 0, 0, 0], ["C", "2i", 0.127, 0.5166, 0.366], ["C", "2i", 0.1494, 0.5815, 0.1857], ["C", "2i", 0.3145, 0.1632, 0.5794], ["C", "2i", 0.3361, 0.6286, 0.4234], ["C", "2i", 0.361, 0.6931, 0.2381], ["C", "2i", 0.4536, 0.7194, 0.3589], ["C", "2i", 0.46, 0.2158, 0.1808], ["C", "2i", 0.4836, 0.254, 0.0627], ["O", "2i", 0.179, 0.1981, 0.4963], ["O", "2i", 0.3345, 0.6529, 0.9406], ["O", "2i", 0.379, 0.7156, 0.7311], ["N", "2i", 0.0387, 0.4991, 0.2508], ["N", "2i", 0.2663, 0.0271, 0.62], ["H", "2i", 0.0279, 0.4363, 0.4068], ["H", "2i", 0.0646, 0.5557, 0.0933], ["H", "2i", 0.12, 0.5843, 0.7918], ["H", "2i", 0.107, 0.9451, 0.5825], ["H", "2i", 0.3876, -0.0026, 0.6839], ["H", "2i", 0.4066, 0.6471, 0.5173], ["H", "2i", 0.4517, 0.7548, 0.1832], ["S", "2i", 0.2049, 0.0825, 0.1815], ["S", "2i", 0.2477, 0.1642, 0.9435]], "relaxed_in": "r²SCAN+rVV10", "starting_structure": "a measured one from the Crystallography Open Database"}, "values": {"filled_shells": {"Ni 3d": {"electrons_per_atom": 8.8, "centre_eV": -1.08, "lower_mark_eV": -3.3, "upper_mark_eV": -0.1}, "C 2p": {"electrons_per_atom": 2.3, "centre_eV": -6.51, "lower_mark_eV": -10.2, "upper_mark_eV": -3.1}, "O 2p": {"electrons_per_atom": 4.6, "centre_eV": -4.58, "lower_mark_eV": -7.9, "upper_mark_eV": -1.8}, "N 2p": {"electrons_per_atom": 3.5, "centre_eV": -7.16, "lower_mark_eV": -10.9, "upper_mark_eV": -2.5}, "H 1s": {"electrons_per_atom": 0.6, "centre_eV": -7.97, "lower_mark_eV": -11.0, "upper_mark_eV": -5.3}, "S 3p": {"electrons_per_atom": 4.3, "centre_eV": -3.03, "lower_mark_eV": -7.1, "upper_mark_eV": -1.2}}, "shares_within_0.3_eV_of_the_valence_band_top_percent": {"Ni 3d": 75, "S 3p": 12, "O 2p": 6, "C 2p": 3, "the rest": 3}, "shares_within_0.3_eV_of_the_conduction_band_bottom_percent": {"C 2p": 58, "N 2p": 17, "O 2p": 15, "S 3p": 5, "the rest": 5}, "shares_of_the_highest_filled_state_percent": {"Ni 3d": 67, "S 3p": 24, "O 2p": 5, "C 2p": 3, "the rest": 1}, "shares_of_the_lowest_empty_state_percent": {"C 2p": 57, "N 2p": 17, "O 2p": 14, "S 3p": 6, "the rest": 6}}, "ground_state": {"method": "r²SCAN+rVV10", "program": "our DFT code", "energy_above_hull_meV_per_atom": 201, "magnetic_order": "none"}, "notes_on_the_results": {"notes": ["What a shell has below the lowest energy that is counted, as in the 2s bands of N, O and F, is left out, so its count can be short. That limit may run through a band here, so the marks and centres of C 2p, N 2p and H 1s may depend on it.", "The remaining notes are on the crystal's structure and ground state.", "In our tests on crystals of molecules, so narrow a gap in r²SCAN+rVV10 was typically 40 to 50% narrower than HSE06's."]}, "run_times": {"this_property": ["Our DFT code, r²SCAN+rVV10 single point with density of states (45 atoms, 60 k-points, 440-point k-mesh for the density of states): 3.0 min on 16 vCPUs (Intel Xeon)."]}}